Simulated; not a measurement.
{"formula": "Zr3AuN", "space_group": "Cmcm", "property": "orbital make-up of the electronic states", "method": {"name": "r²SCAN, with Löwdin's projections of the states", "program": "our DFT code", "known_error": "In our tests on 61 crystals, our DFT code and VASP agreed within 0.05 eV on a centre and 1 point on a share nine times in ten, but another choice of orbitals often changes a share by 10 to 60% of itself, and typically moves a centre by 0.1 eV, or by 0.3 for an early metal's d and 0.7 for a metal's p."}, "notes": ["Our DFT code projects the states on free atoms' orbitals, made orthogonal by Löwdin's method, and our own script averages over energy, so counts and shares are approximate.", "A shell's centre is the mean energy of the middle 80% of its filled states, over all its element's atoms, and its marks are the means around their 10% and 90% points. Its count includes its share of the bonds, so a formally empty shell has one too.", "What a shell has below the lowest energy that is counted, as in the 2s bands of N, O and F, is left out, so its count can be short.", "Energies are from the Fermi level, and states are counted down to −12 eV. A shell may have gaps between its marks, so its centre is a mean and needn't be a level. Weight in a distant band can pull a mark far out, and the centre too.", "Densities of states are of both spins, and are converged to about 5%, except beside narrow peaks and in dips. Those at the Fermi level are averaged over about 0.1 eV, so beside a steep edge they take in its tail.", "The rest of the states lies in shells that aren't named, such as most elements' outer s, or in no orbital, as between the atoms. Most metals' empty p shells aren't projected on, so their neighbours' counts and shares take in part of that weight.", "These states are calculated without spin–orbit coupling, which would split Au 5d."], "values": {"filled_shells": {"Zr 4d": {"electrons_per_atom": 2.9, "centre_eV": -2.31, "lower_mark_eV": -5.7, "upper_mark_eV": -0.4}, "Au 5d": {"electrons_per_atom": 9.4, "centre_eV": -5.43, "lower_mark_eV": -6.0, "upper_mark_eV": -4.4}, "N 2p": {"electrons_per_atom": 4.1, "centre_eV": -4.89, "lower_mark_eV": -6.0, "upper_mark_eV": -3.6}}, "states_at_the_fermi_level_per_eV_per_atom": 0.63, "mean_states_per_eV_per_atom_in_ranges_from_the_fermi_level": {"−1.5 to 0 eV": 0.72, "−0.3 to 0 eV": 0.55, "0 to 0.3 eV": 0.6, "0 to 1.5 eV": 0.61}, "shares_at_the_fermi_level_percent": {"Zr 4d": 79, "Au 5d": 5, "N 2p": 2, "the rest": 15}, "states_at_the_fermi_level_per_eV_per_atom_of_its_element": {"Zr 4d": 0.83, "Au 5d": 0.15, "N 2p": 0.05}}, "structure": {"cell": {"a": 3.371, "b": 11.534, "c": 9.031}, "sites": [["Zr", "4c", 0, 0.048, 0.25], ["Zr", "8f", 0, 0.3746, 0.0483], ["Au", "4c", 0, 0.751, 0.25], ["N", "4a", 0, 0, 0]], "relaxed_in": "r²SCAN", "starting_structure": "a calculated one from the Open Quantum Materials Database"}, "ground_state": {"method": "r²SCAN", "program": "our DFT code", "energy_above_hull_meV_per_atom": 0, "magnetic_order": "none"}, "notes_on_the_results": {"notes": ["Within 1.5 eV of the Fermi level the density of states, per eV and atom and averaged over about 0.1 eV, is highest (1.00) at −0.85 eV. Within 1.5 eV of the Fermi level it is lowest (0.51) at +1.15 eV."]}, "run_times": {"this_property": ["Our DFT code, r²SCAN single point with density of states (10 atoms, 484 k-points, 3,200-point k-mesh for the density of states): 44 s on 16 vCPUs (AMD EPYC)."]}}